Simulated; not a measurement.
{"material": "amorphous SiO₂/largely crystalline HfO₂ with an oxide layer of 50% Dy and 50% Li", "family": "dipole layers between amorphous silica and largely crystalline hafnia", "design": {"dopant": "Li", "codopant": "Dy", "share": 50}, "added_cations_1e14_per_cm2": {"Dy": 3.63, "Li": 3.63}, "method": "Learned potentials made this structure. NEP89 quenched the two films, and PET-MAD relaxed them, and then, with every mass set to 25 u, melted the middle of the stack at 5000 K, held it at 3200 K for 4.5 ps, cooled it to 1400 K in 9 ps and then to 100 K, and relaxed it. r²SCAN in our DFT code at 500 eV (PAW, Γ point, dipole correction) then relaxed it for up to 12 steps, towards 0.12 eV/Å. Atoms tagged 0 stayed where the potentials put them, and those tagged 2 moved as one body. The undoped stacks' and crystalline oxides' values were calculated beforehand in our DFT code, with the same PAW files. A threshold shift is the vacuum step of a blank, which is the same stack with a layer of HfO₂, less this stack's. The learned potential is poor for open 4f shells, so it melted Y in place of Dy, and only the DFT relaxation tells the two apart. There Dy is trivalent, with its 4f electrons held in the core, so their levels are left out of the gap.", "check_against_measurements": "This method missed its check: for six elements, differences between mean shifts were 0.32 V off, where 0.25 was allowed and predicting no change gives 0.44. That supports a large change's direction, and not its size. The other quantities are unchecked. Measured with Dy alone, in other stacks: about −0.25 V from a 1 nm cap, of which an unknown share reached the interface (Van Elshocht et al., Journal of Vacuum Science and Technology B 27, 209, 2009). No measured shift was compared for Li.", "limits": "There is no silicon channel, gate metal or fixed charge, and the layer was put at the interface by hand. The potentials have no explicit long-range electrostatics. PET-MAD's energies favour large dipoles more than r²SCAN's do, so it probably exaggerates differences between layers. The slab's free faces can set its gap. The melt's height is fixed by an assumed volume for each oxide, which the added thickness mostly repeats.", "note": "This is one small glass. Its step scatters from glass to glass by 0.6 to 1.2 V, depending on the layer, so only the mean of many is a prediction. A state's shares are as our DFT code divides it among the atoms, and another division would give other shares.", "caution": "Some of these results are doubtful; see the notes after them.", "zero_of_the_shifts": "The blank only adds HfO₂ to HfO₂, which should shift nothing, yet its vacuum step lies 0.26 ± 0.05 V from that of the stack with no layer, for an unknown cause. So the zero of these shifts is unsure by about that much, and those from the blank were mostly more negative than the measured ones.", "threshold_shift_of_all_cells_V": {"mean": -0.614, "standard_error": 0.071, "cells": 128, "mean_from_the_stack_with_no_layer": -0.349}, "r2SCAN": {"vacuum_step_hafnia_less_silica_eV": -0.522, "slab_gap_eV": 4.144, "highest_filled_state_shares": {"O": 0.96, "Si": 0.0, "Hf": 0.03, "Li": 0.0, "Dy": 0.0}, "lowest_empty_state_shares": {"O": 0.55, "Si": 0.04, "Hf": 0.32, "Li": 0.05, "Dy": 0.04}, "threshold_shift_V": -1.096, "largest_force_left_eV_per_angstrom": 0.12, "dopants": {"Dy": {"effective_coordination_number": 5.38, "oxygen_bond_angstrom": 2.27, "share_of_its_oxygens_on_Si": 0.65, "share_of_its_oxygens_on_Hf": 0.5}, "Li": {"effective_coordination_number": 3.3, "oxygen_bond_angstrom": 1.973, "share_of_its_oxygens_on_Si": 0.17, "share_of_its_oxygens_on_Hf": 0.92}}, "Si_O_Si_bridges": 43, "oxygens_on_one_Si": 10, "O_O_bonds": 0}, "structure_from_the_learned_potentials": {"cell_angstrom": [10.5, 10.5, 28.0], "elements": "O O O O Si O Si O O O O O Si O O Si Si Si O Si Si O O O Si O Si O O Si O O O Si O O O O O Si Si O O Si O O O O O Si Si O O O O O O Si Si O Si O O O Si Si O O Si O O Si O O Hf Hf O O O O O O O O O Hf Hf O Hf O Hf Hf Hf Hf O O Hf O Hf O O O O O O O O Hf Hf O Hf Hf Hf O O O Hf O O O O O O Hf O Hf O O O O O O Hf Hf O O O Hf O O O O Hf Hf O Li O O Li Dy Dy O Li Li Dy O Dy O O O", "tags": "1011000011011110101110010000111011011111000100010111010000001110010100101121121211222112121112222122121112122222112222212112111112122121111222121111111111111111", "positions_angstrom": [[2.764, 8.351, 9.856], [8.443, 6.073, 7.633], [6.666, 8.061, 12.324], [5.04, 10.038, 11.305], [9.724, 2.888, 8.115], [2.887, 0.908, 7.819], [4.263, 3.494, 6.787], [10.034, 6.24, 5.624], [0.439, 9.395, 10.13], [2.689, 1.222, 12.784], [4.219, 4.968, 6.12], [9.855, 6.616, 9.886], [3.718, 1.726, 8.922], [5.11, 7.471, 10.253], [1.141, 6.286, 11.801], [7.697, 0.242, 5.644], [3.115, 2.382, 11.746], [8.454, 5.959, 6.0], [7.001, 1.535, 10.93], [2.399, 5.257, 11.653], [2.517, 4.937, 14.47], [3.634, 6.554, 7.982], [2.22, 6.694, 5.818], [9.207, 0.365, 11.503], [1.938, 1.7, 6.733], [7.77, 4.581, 5.41], [6.352, 8.117, 5.904], [4.83, 7.526, 5.76], [7.855, 4.947, 10.056], [6.007, 0.424, 10.325], [8.964, 3.066, 11.627], [3.028, 2.708, 6.031], [8.914, 8.756, 8.678], [8.978, 5.545, 9.042], [8.655, 2.882, 6.927], [9.189, 1.885, 9.303], [4.016, 8.274, 12.676], [3.277, 5.42, 13.061], [2.898, 1.544, 10.318], [8.612, 1.715, 10.81], [7.491, 9.409, 8.288], [9.236, 10.458, 5.201], [0.541, 7.594, 7.718], [10.164, 9.583, 11.603], [6.641, 9.567, 5.172], [3.904, 3.24, 8.379], [10.012, 4.357, 8.749], [6.916, 9.766, 9.713], [6.643, 8.289, 7.487], [3.664, 7.071, 9.547], [8.138, 4.489, 11.613], [0.76, 9.817, 12.773], [7.672, 0.173, 7.279], [9.564, 8.104, 11.99], [0.144, 10.117, 7.486], [0.609, 8.67, 5.317], [5.844, 3.1, 6.616], [0.024, 8.908, 8.566], [0.727, 7.261, 6.118], [7.322, 1.73, 5.092], [10.113, 6.645, 11.469], [2.024, 3.656, 11.684], [3.211, 5.703, 10.362], [1.306, 0.767, 5.561], [0.179, 10.134, 5.855], [5.287, 8.338, 11.636], [0.671, 2.4, 7.534], [9.137, 5.636, 12.248], [3.73, 6.478, 6.384], [7.495, 7.1, 5.358], [5.16, 1.068, 9.13], [7.357, 3.101, 5.999], [7.198, 6.07, 17.68], [0.929, 4.939, 14.286], [7.332, 7.211, 22.48], [0.636, 9.855, 15.079], [6.885, 4.495, 12.528], [8.479, 1.961, 22.907], [6.572, 8.687, 15.354], [8.806, 3.713, 21.094], [7.035, 0.72, 17.093], [9.981, 8.937, 19.304], [3.229, 5.458, 22.905], [0.832, 3.708, 20.902], [0.793, 8.961, 22.86], [0.399, 0.157, 18.69], [10.454, 5.295, 15.997], [8.481, 8.959, 22.908], [5.712, 2.223, 17.315], [6.08, 3.713, 20.895], [3.486, 5.51, 17.63], [3.614, 0.119, 18.498], [0.307, 7.165, 18.75], [7.332, 3.711, 22.481], [3.235, 8.965, 22.904], [6.039, 8.963, 22.849], [4.671, 8.963, 21.374], [9.235, 9.03, 14.828], [9.923, 8.962, 21.385], [3.234, 1.962, 22.904], [3.105, 5.971, 15.554], [3.551, 3.711, 21.087], [0.05, 7.062, 16.804], [2.11, 6.443, 18.63], [8.713, 5.738, 15.05], [3.555, 7.212, 21.094], [9.187, 3.959, 16.811], [4.671, 1.963, 21.374], [7.335, 0.21, 22.481], [0.79, 1.963, 22.862], [9.922, 1.962, 21.386], [2.084, 3.71, 22.484], [7.946, 9.579, 16.529], [5.991, 5.936, 14.848], [8.804, 7.214, 21.089], [6.034, 5.462, 22.852], [2.084, 7.211, 22.485], [6.081, 7.21, 20.893], [0.834, 7.214, 20.901], [4.734, 5.682, 19.224], [3.554, 0.214, 21.088], [1.974, 1.448, 18.287], [10.081, 10.26, 16.893], [2.089, 0.211, 22.486], [6.212, 3.218, 15.54], [6.008, 7.289, 18.664], [7.04, 3.452, 18.152], [4.057, 3.57, 17.279], [4.84, 1.591, 19.118], [0.787, 5.466, 22.853], [1.511, 4.252, 16.952], [8.477, 5.464, 22.904], [4.668, 5.461, 21.376], [2.422, 2.509, 16.618], [6.038, 1.964, 22.848], [4.694, 9.004, 19.236], [9.795, 5.458, 19.216], [8.878, 3.661, 18.758], [7.379, 8.754, 18.22], [8.807, 0.211, 21.095], [0.833, 0.21, 20.905], [6.082, 0.211, 20.895], [7.25, 4.895, 16.144], [9.918, 5.465, 21.38], [2.429, 9.107, 15.12], [3.078, 7.874, 19.238], [4.017, 0.908, 16.642], [9.752, 1.919, 19.188], [1.503, 2.336, 13.771], [7.88, 7.473, 13.937], [2.687, 9.749, 11.531], [3.048, 3.41, 14.677], [3.196, 0.379, 14.822], [6.874, 10.38, 19.202], [4.491, 7.734, 15.034], [4.583, 7.231, 17.197], [5.258, 4.017, 13.684], [1.366, 1.248, 15.305], [1.994, 9.363, 18.593], [4.576, 2.92, 11.945]]}, "structure_after_r2SCAN": {"cell_angstrom": [10.5, 10.5, 28.0], "elements": "O O O O Si O Si O O O O O Si O O Si Si Si O Si Si O O O Si O Si O O Si O O O Si O O O O O Si Si O O Si O O O O O Si Si O O O O O O Si Si O Si O O O Si Si O O Si O O Si O O Hf Hf O O O O O O O O O Hf Hf O Hf O Hf Hf Hf Hf O O Hf O Hf O O O O O O O O Hf Hf O Hf Hf Hf O O O Hf O O O O O O Hf O Hf O O O O O O Hf Hf O O O Hf O O O O Hf Hf O Li O O Li Dy Dy O Li Li Dy O Dy O O O", "tags": "1011000011011110101110010000111011011111000100010111010000001110010100101121121211222112121112222122121112122222112222212112111112122121111222121111111111111111", "positions_angstrom": [[2.688, 8.439, 9.756], [8.443, 6.073, 7.633], [6.556, 8.151, 12.243], [4.955, 10.099, 11.25], [9.724, 2.888, 8.115], [2.887, 0.908, 7.819], [4.263, 3.494, 6.787], [10.034, 6.24, 5.624], [0.385, 9.414, 10.142], [2.527, 1.313, 12.731], [4.219, 4.968, 6.12], [9.748, 6.637, 9.875], [3.701, 1.736, 8.918], [5.004, 7.515, 10.227], [1.016, 6.383, 11.75], [7.697, 0.242, 5.644], [2.981, 2.47, 11.706], [8.454, 5.959, 6.0], [6.944, 1.571, 10.889], [2.246, 5.331, 11.584], [2.299, 5.09, 14.401], [3.634, 6.554, 7.982], [2.22, 6.694, 5.818], [9.132, 0.397, 11.493], [1.938, 1.7, 6.733], [7.77, 4.581, 5.41], [6.352, 8.117, 5.904], [4.83, 7.526, 5.76], [7.801, 4.897, 10.019], [5.971, 0.442, 10.291], [8.897, 3.085, 11.641], [3.028, 2.708, 6.031], [8.911, 8.766, 8.669], [8.94, 5.518, 9.042], [8.655, 2.882, 6.927], [9.177, 1.902, 9.307], [3.875, 8.364, 12.599], [3.099, 5.518, 12.992], [2.849, 1.586, 10.291], [8.558, 1.749, 10.799], [7.491, 9.409, 8.288], [9.236, 10.458, 5.201], [0.541, 7.594, 7.718], [10.072, 9.609, 11.597], [6.641, 9.567, 5.172], [3.904, 3.24, 8.379], [10.012, 4.357, 8.749], [6.892, 9.782, 9.702], [6.643, 8.289, 7.487], [3.571, 7.132, 9.511], [8.046, 4.495, 11.602], [0.67, 9.845, 12.757], [7.672, 0.173, 7.279], [9.43, 8.152, 11.968], [0.144, 10.117, 7.486], [0.609, 8.67, 5.317], [5.844, 3.1, 6.616], [0.024, 8.908, 8.566], [0.727, 7.261, 6.118], [7.322, 1.73, 5.092], [9.973, 6.692, 11.46], [1.87, 3.727, 11.593], [3.073, 5.776, 10.307], [1.306, 0.767, 5.561], [0.179, 10.134, 5.855], [5.165, 8.41, 11.586], [0.671, 2.4, 7.534], [9.021, 5.659, 12.219], [3.73, 6.478, 6.384], [7.495, 7.1, 5.358], [5.14, 1.072, 9.084], [7.357, 3.101, 5.999], [6.938, 6.28, 17.597], [0.714, 5.199, 14.227], [7.036, 7.463, 22.389], [0.435, 9.977, 15.068], [6.776, 4.478, 12.492], [8.184, 2.214, 22.816], [6.353, 8.884, 15.273], [8.51, 3.965, 21.004], [6.749, 0.922, 16.999], [9.68, 9.187, 19.217], [2.933, 5.71, 22.814], [0.536, 3.961, 20.811], [0.497, 9.213, 22.769], [0.104, 0.406, 18.628], [10.236, 5.53, 15.942], [8.185, 9.212, 22.817], [5.439, 2.439, 17.238], [5.784, 3.966, 20.804], [3.225, 5.714, 17.56], [3.318, 0.35, 18.438], [0.059, 7.437, 18.669], [7.036, 3.964, 22.39], [2.939, 9.217, 22.813], [5.743, 9.215, 22.758], [4.375, 9.216, 21.283], [9.022, 9.234, 14.739], [9.627, 9.214, 21.294], [2.938, 2.214, 22.812], [2.952, 6.108, 15.459], [3.255, 3.964, 20.996], [-0.18, 7.328, 16.704], [1.845, 6.666, 18.533], [8.501, 5.907, 14.98], [3.26, 7.464, 21.004], [8.97, 4.202, 16.777], [4.375, 2.216, 21.283], [7.039, 0.462, 22.39], [0.494, 2.215, 22.771], [9.627, 2.215, 21.296], [1.789, 3.962, 22.393], [7.705, 9.804, 16.458], [5.816, 6.137, 14.756], [8.508, 7.467, 20.998], [5.739, 5.715, 22.761], [1.789, 7.464, 22.394], [5.786, 7.462, 20.802], [0.538, 7.467, 20.81], [4.462, 5.905, 19.142], [3.259, 0.466, 20.996], [1.685, 1.665, 18.205], [9.817, 10.474, 16.822], [1.794, 0.463, 22.395], [5.958, 3.424, 15.468], [5.743, 7.501, 18.584], [6.785, 3.674, 18.041], [3.79, 3.772, 17.197], [4.559, 1.818, 19.034], [0.491, 5.718, 22.762], [1.276, 4.46, 16.86], [8.181, 5.716, 22.813], [4.372, 5.713, 21.285], [2.167, 2.701, 16.533], [5.743, 2.217, 22.757], [4.423, 9.244, 19.131], [9.531, 5.731, 19.123], [8.604, 3.921, 18.709], [7.105, 8.973, 18.126], [8.512, 0.464, 21.004], [0.537, 0.463, 20.814], [5.786, 0.463, 20.804], [7.04, 5.068, 16.09], [9.623, 5.717, 21.289], [2.253, 9.254, 15.104], [2.818, 8.102, 19.127], [3.748, 1.121, 16.58], [9.463, 2.168, 19.101], [1.305, 2.42, 13.687], [7.678, 7.659, 13.938], [2.568, 9.83, 11.485], [2.769, 3.544, 14.599], [2.974, 0.552, 14.772], [6.501, 10.582, 19.081], [4.289, 7.916, 14.977], [4.336, 7.43, 17.121], [5.073, 4.228, 13.625], [1.137, 1.376, 15.23], [1.694, 9.572, 18.536], [4.424, 3.04, 11.922]]}, "notes_on_the_results": {"known_limit": "Where our DFT code holds a lanthanide's 4f shell in the core, it uses pslibrary's PAW files with an added f projector. That projector was set by agreement with VASP, so a repeat in VASP isn't wholly independent. "}, "run_times": ["melt and quench of 2 cells with the learned potential PET-MAD, 64 runs (160 atoms): 2,082 to 7,195 s each on 4 vCPUs (AMD EPYC, Intel Xeon).", "r²SCAN relaxation in our DFT code, 128 runs (160 atoms): 103 to 866 s each on 16 vCPUs (AMD EPYC, Intel Xeon).", "HSE06 single point in our DFT code, 4 runs (160 atoms): 633 to 886 s each on 16 vCPUs (AMD EPYC, Intel Xeon)."]}